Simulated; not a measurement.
{"formula": "Sc6AlTe2", "space_group": "P-62m", "property": "relaxed structure and formation energy", "method": {"name": "r²SCAN", "program": "dft", "known_error": "On compounds other than oxides and halides in our tests, it missed measured formation enthalpies by 0.06 eV per atom and volumes by 1.6% on average. Its competing phases and elements may have used any of our builds. Put on one zero, their energies agreed within 0.13 meV per atom in nine of ten, but about one magnetic run in fifty ended in another state."}, "notes": ["A learned potential took the relaxation's first steps, and DFT finished it. No distortion of lower symmetry was looked for, except any that an order of spins or orbitals brings, so the crystal may be unstable against one.", "The values with spin–orbit coupling rest on a further run, with no atom moved and the spins started along c. All the others leave it out.", "The hull is built from a list of measured and predicted phases of these elements, in the same method. Most of those were relaxed by a learned potential and then loosely by DFT, which in a few left the potential's cell as it was.", "In our tests the cohesive energies of 22 transition metals missed by 0.4 eV per atom on average, and a compound carries its elements' errors in proportion.", "The states at the Fermi level are averaged over about 0.1 eV.", "A label such as Sc1 counts that element's sites, in the structure's order.", "The formation energy is relative to hcp Sc (ferromagnetic in r²SCAN, unlike the real metal; the moments lower that metal by about 40 meV per Sc atom), fcc Al and trigonal Te.", "Our list of phases has no other structure of this formula, so none was compared."], "caution": "Some of these results are doubtful; see the notes after them.", "values": {"formation_energy_eV_per_atom": -0.721, "energy_above_hull_meV_per_atom": 20, "cohesive_energy_eV_per_atom": 4.31, "band_gap_eV": 0.0, "states_at_fermi_level_per_eV_per_atom": 0.75, "unenhanced_sommerfeld_coefficient_mJ_per_K2_per_mol_of_atoms": 1.76, "density_g_per_cm3": 4.45, "volume_Å3_per_atom": 22.89, "magnetic_order": "ferromagnetic", "kind_of_order_is_decided_in_this_method": false, "net_moment_μB_per_formula_unit": 1.54, "formation_energy_with_spin_orbit_eV_per_atom": -0.716, "band_gap_with_spin_orbit_eV": 0.0, "states_at_fermi_level_with_spin_orbit_per_eV_per_atom": 0.75, "dimensions_of_bonding": 3, "is_polar": false, "nearest_neighbours_Å": {"Sc–Al": 2.76, "Sc–Te": 2.96}, "neighbours": {"Sc1": "1 Al at 3.03 Å, 4 Te at 3.10 Å and 6 Sc (4 at 3.33 and 2 at 3.43 Å)", "Sc2": "2 Al at 2.76 Å, 2 Te at 2.96 Å and 8 Sc (2 at 3.26, 4 at 3.33 and 2 at 3.43 Å)", "Al": "9 Sc (6 at 2.76 and 3 at 3.03 Å) [tricapped trigonal prism]", "Te": "9 Sc (3 at 2.96 and 6 at 3.10 Å)"}, "lowest_mixture_of_other_formulas": [{"formula": "Sc2Te", "space_group": "Pnma", "share_of_atoms": 0.667, "formation_energy_eV_per_atom": -0.924, "structure_is_from": "the Materials Project"}, {"formula": "Sc2Al", "space_group": "P6_3/mmc", "share_of_atoms": 0.333, "formation_energy_eV_per_atom": -0.376, "structure_is_from": "the Materials Project"}], "energy_above_that_mixture_meV_per_atom": 20}, "structure": {"cell": {"a": 7.681, "c": 4.033}, "sites": [["Sc", "3f", 0.3946, 0, 0], ["Sc", "3g", 0.7551, 0, 0.5], ["Al", "1a", 0, 0, 0], ["Te", "2d", "1/3", "2/3", 0.5]], "relaxed_in": "r²SCAN", "before_relaxation": {"source": "a calculated one from the Alexandria database", "space_group": "P-62m", "cell": {"a": 7.723, "c": 3.986}, "sites": [["Sc", "3f", 0.3964, 0, 0], ["Sc", "3g", 0.7538, 0, 0.5], ["Al", "1a", 0, 0, 0], ["Te", "2d", "1/3", "2/3", 0.5]]}}, "notes_on_the_results": {"notes": ["Through its 4 Te, Sc1 shares edges with 8 Sc, and corners with 16 Sc (Sc–Te–Sc 67 to 139°). Through its 2 Te, Sc2 shares edges with 2 Sc, and corners with 12 Sc (Sc–Te–Sc 67 to 139°). That count leaves out Al.", "The relaxed crystal is itself among the listed phases, one from Alexandria.", "The magnetic order is undecided, since the lowest states are too close to rank with confidence. DFT often gives a metal weak moments that the real one lacks, so this one's may not be real."]}, "run_times": {"relaxation_and_ground_state": ["The learned potential PET-MAD, first guess at the structure, which DFT may not use (9 atoms): 14 s on 4 vCPUs (AMD EPYC).", "r²SCAN single point, 7 runs (9 atoms): from 8 s (250 k-points, light settings) to 50 s (576 k-points, spin-polarised) on 4 vCPUs (AMD EPYC), summing to 3.1 min.", "r²SCAN single point, 5 runs (18 atoms, spin-polarised): from 20 s (5×5×5 k-mesh, light settings) to 53 s (180 k-points, light settings) on 16 vCPUs (AMD EPYC), summing to 3.1 min.", "r²SCAN relaxation (9 atoms, 250 k-points, spin-polarised, 6 steps): 24 s on 16 vCPUs (AMD EPYC).", "r²SCAN single point with band energies (9 atoms, 576 k-points, bands at 120 k-points, spin-polarised): 28 s on 16 vCPUs (AMD EPYC).", "r²SCAN single point with density of states (9 atoms, 112 k-points, 896-point k-mesh for the density of states, spin-polarised): 14 s on 16 vCPUs (AMD EPYC).", "r²SCAN+SOC single point with density of states (9 atoms, 112 k-points, 896-point k-mesh for the density of states): 37 s on 16 vCPUs (AMD EPYC).", "Together these used 90 vCPU-minutes."]}}